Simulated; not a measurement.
{"formula": "La3Ni2", "space_group": "C2/m", "property": "plasma frequency and Fermi velocity", "method": {"name": "r²SCAN", "program": "The DFT code and BoltzTraP2 26.3.1", "known_error": "In our tests on 28 metals, its plasma frequencies missed the measured ones by 13% in the median and were mostly too high, most of all in the magnets Fe and FeSn, at 1.7 and 2.6 times the measured."}, "notes": ["BoltzTraP2 interpolated the bands from 1662 irreducible k-points. The sums over the Fermi surface are at 300 K, without spin–orbit coupling. The plasma frequency is Drude's, unscreened. All electrons are taken to have one mean free path λ, which isn't calculated. Correlations that make electrons heavier are left out.", "These are the figures of the magnetic order that is given, and can change much with that order."], "caution": "The crystal's structure or ground state is in some doubt; see the notes after the results.", "structure": {"cell": {"a": 14.037, "b": 3.81, "c": 10.349, "beta": 109.83}, "sites": [["La", "4i", 0.1072, 0, 0.182], ["La", "4i", 0.3596, 0, 0.1328], ["La", "4i", 0.3713, 0, 0.4891], ["Ni", "4i", 0.0317, 0, 0.6414], ["Ni", "4i", 0.2388, 0, 0.7347]], "relaxed_in": "r²SCAN", "starting_structure": "a calculated one from the Open Quantum Materials Database"}, "values": {"plasma_frequency_eV": 2.63, "rms_fermi_velocity_1e5_m_per_s": 3.0, "resistivity_times_mean_free_path_1e-16_ohm_m2": 22.9, "lowest_plasma_frequency_eV": 2.17, "highest_plasma_frequency_eV": 3.15, "resistivity_times_mean_free_path_along_best_axis_1e-16_ohm_m2": 16.6, "resistivity_times_mean_free_path_along_worst_axis_1e-16_ohm_m2": 31.6, "spin_polarisation_of_current_percent": -4}, "ground_state": {"method": "r²SCAN", "program": "dft", "energy_above_hull_meV_per_atom": 5, "magnetic_order": "ferromagnetic", "kind_of_order_is_decided_in_this_method": false}, "notes_on_the_results": {"notes": ["The plasma frequency is 3.15 eV along b, 2.46 at 10° from a and 2.17 at 10° from the normal to the ab plane, with a root mean square of 2.63.", "The resistivity times λ is 16.6 × 10⁻¹⁶ Ω m² along b, 25.5 at 4° from a and 31.6 at 4° from the normal to the ab plane, with a harmonic mean of 22.9.", "The mean plasma frequency is 1.82 eV for the majority spin and 1.89 eV for the minority spin, which add in squares. In these sums the two spins have 0.41 and 0.35 states per eV and atom, with root-mean-square velocities of 2.83 and 3.19 × 10⁵ m/s. With one relaxation time, the current's spin polarisation is 4%, in favour of the minority spin.", "The remaining notes are on the crystal's structure and ground state.", "The magnetic order is undecided, since a rougher run with opposed spins, which are slight within the atomic spheres, ended near or below parallel spins and wasn't followed up. DFT often gives a metal weak moments that the real one lacks, so this one's may not be real."]}, "run_times": {"this_property": ["r²SCAN single point with band energies, 10 runs (10 atoms, 400 k-points, spin-polarised): from 73 s (bands at 82 k-points) to 1.9 min (bands at 320 k-points) on 16 vCPUs, summing to 16 min.", "BoltzTraP2, band interpolation and Boltzmann transport, 4 runs (10 atoms): from 3 s (16 bands, 82 irreducible k-points) to 12 s (17 bands, 1,662 irreducible k-points) on 4 vCPUs (AMD EPYC), summing to 23 s.", "Together these used 4.3 vCPU-hours."]}}